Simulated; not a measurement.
{"subject": "A step of wet etching: the Si–N bond of Si(NHSiH₃)₃–NH₂, attacked in water by HF with H₃O⁺, with 3 further water molecules", "context": "The cluster is a free molecule that stands for one site of silicon nitride, with no lattice to hold it. The etchant is met in acidified HF. Clusters and etchants are crossed systematically, so this needn't be a workable etch, and one step's rate isn't a film's etch rate.", "cluster_smiles": "[SiH3]N[Si:1](N[SiH3])(N[SiH3])[NH2:2]", "etchant_smiles": "[FH:3].[OH3+]", "numbered_atoms": "1 is the centre, 2 leaves it, and 3 or an atom like it attacks. Protons on N, O, S and halogens are free to move, so the names are of the starting forms.", "total_charge": 1, "method": {"search": "A learned potential (OrbMol-v2), with a correction for the solvent that we fitted to DFT, searched at random for the complexes, intermediates and saddles, with protons passing directly or by way of the other molecules. It kept only paths on which the named etchant breaks the named bond, though a water may bind the centre too, and which leave the cluster's other bonds whole. So an attack by another of the molecules, on another bond or on a capping group may be faster. Most of that search ran on a quicker network that we taught to copy the potential, which then refined the lowest. All structures are closed shells, so no path by way of radicals, or of the solid's own electrons and holes, was searched.", "structures_and_vibrations": "B3LYP-D4 in PySCF, in a C-PCM continuum of water with SMD's radii (but at least 2 Å for metals), then converged the lowest candidates, followed each saddle downhill to both its ends by relaxations in short steps, and gave the vibrations, by differences of its forces. Its basis is def2-SVP on H to F, and def2-TZVP on heavier atoms without the main groups' f functions, with diffuse functions on N, chalcogens and halogens. Every structure, vibration and energy here is from DFT or beyond. ", "energies": "Final energies are single points by PySCF, in the def2-TZVPD basis with density fitting, in SMD's continuum of water at 25 °C, with SMD18's radii for Br and I and at least 2 Å for each metal. Elements past Kr have def2's scalar-relativistic core potentials, and there is no other relativity, no spin–orbit coupling and no counterpoise correction. The second continuum is C-PCM, with 1.2 times the van der Waals radii (1.32 Å for H, and at least 2.4 Å for metals) and no surface tensions. The values in a vacuum are on the same structures. There most ions with two or more negative charges don't bind their last electrons, which only the basis holds in. CCSD(T) is a composite estimate of its basis limit in a vacuum, with ωB97M-V's solvation energy added: Hartree–Fock in quadruple zeta, MP2's correlation extrapolated from triple and quadruple zeta (both by PySCF), and Psi4's DLPNO-CCSD(T) less its local MP2 in triple zeta, with its normal cut-offs, but for a tight one on pairs and looser ones on triples. The bases are jun-cc-pV(n+d)Z for H, B to F and Al to Cl, cc-pwCVnZ for the d block, and aug-cc-pwCVnZ less its highest diffuse shell for the heavier p block, with core potentials from Cu on. The d block's outer cores and the heavier p block's d shells are correlated, and other cores are frozen. On 14 small reactions of ours, the local approximation was 0.014 eV (0.6% of their mean size) from canonical CCSD(T) on average, and at most 0.04 eV (3%), and bound every complex a little too weakly.", "charges_and_bond_orders": "Charges, Wiberg's bond orders (both in intrinsic atomic orbitals) and frontier levels are ωB97M-V's in SMD. Atoms are numbered by their lines in that point's own structure, and angles are in degrees.", "free_energies": "A free energy adds to each method's energy the zero-point and thermal terms of a rigid rotor and harmonic oscillator, with Grimme's free-rotor entropy for soft modes, at 1 mol/L. Each state is the lowest arrangement that was found for it, with no symmetry number or entropy of conformers, so values are for one bond. Changes of conformer and of hydrogen bonds, the moves of protons away from an intermediate's centre or within the reactants' and products' complexes, and a metal's uptake of water are all taken to be fast.", "barriers_and_rates": "The barrier is the largest rise in free energy along the path, from the separate reactants, their complex, or any intermediate that is reached before that rise's top. B3LYP-D4, with estimated thermal terms, judges which minima off the path are so reached. But where such a minimum seemed deep enough to raise the barrier, and its way in lay within about 30 kJ/mol of that top, ωB97M-V at 25 °C settles it for all methods. Every method's barrier is along the path that is lowest by ωB97M-V, which needn't be its own lowest. Rates are Eyring's, with no tunnelling or recrossing. The continuum is that of pure water at 25 °C at every temperature, which is a rough stand-in for a hot or concentrated bath, and its own entropy is counted in the energy. Bringing molecules together costs a gas's entropy here, so a barrier from the separate reactants probably grows too fast with temperature, by roughly 15 kJ/mol in 100 K, and these rates give no reliable activation energy."}, "known_errors": "These calculations missed their check against measurements, in every method. On 31 measured rates of molecules in water, ωB97M-V's barriers are 13 kJ/mol (17%) off on average, which is over a hundredfold in rate. It orders 49 of 53 clearly different pairs of molecules' rates rightly, but its differences are about as far off as the measured ones are large. Against 19 etch rates of Si, Ge and their compounds, each taken as one site's barrier, it's 27 kJ/mol (30%) off, and orders only 16 of 21 clear pairs rightly, so it doesn't predict selectivities. Its 22 activation energies are 30 kJ/mol (51%) too low on average. No molecule tested an oxidation, fluoride's attack on Si, or any bond of Si or Ge but Si–O, and nothing tested HfO₂, ZrO₂, a low-k film or any III–V compound but AlN. For Si–N bonds, ωB97M-V's barriers are 38 kJ/mol (40%) too low on average against six etch rates of silicon nitride, and they wrongly make it faster than silica in dilute HF. In our own tests, three new searches in place of the one, with an earlier and less thorough way of following them up, moved 102 barriers by 4 kJ/mol (6%) on average, 13 of them by over 10, and by at most 26. Converging and vibrating the structures again in a triple-zeta basis on every atom moved 21 smaller cases' barriers by 1.2 kJ/mol (1.4%) on average, and by at most 4. The forces leave out the grid's response. Adding it, on a finer grid, moved 34 structures' free energies by 0.3 kJ/mol on average (0.4% of a typical barrier), and by at most 3.", "separate_reactants": {"about": "The zero of every level is the cluster alone at 1 mol/L, and the etchant together with its waters at 1 mol/L, each in the continuum. That leaves out the coming together of HF and H₃O⁺ from a dilute bath, whose free energy is +21 kJ/mol by ωB97M-V at 1 mol/L, from three waters round each.", "cluster": {"centre": "Si2", "centre's_charge": 1.76, "centre's_neighbours": [{"atoms": "Si2–N1", "group": "NH₂, which leaves", "length_ang": 1.716, "bond_order": 0.82, "charge": -1.05, "hydrogen_bonds_accepted": 0}, {"atoms": "Si2–N3", "group": "NH(Si)", "length_ang": 1.729, "bond_order": 0.73, "charge": -1.2, "hydrogen_bonds_accepted": 0, "angle_from_the_leaving_atom": 116}, {"atoms": "Si2–N5", "group": "NH(Si)", "length_ang": 1.72, "bond_order": 0.76, "charge": -1.19, "hydrogen_bonds_accepted": 0, "angle_from_the_leaving_atom": 109}, {"atoms": "Si2–N7", "group": "NH(Si)", "length_ang": 1.724, "bond_order": 0.75, "charge": -1.2, "hydrogen_bonds_accepted": 0, "angle_from_the_leaving_atom": 110}], "highest_filled_eV": -9.426, "lowest_empty_eV": 0.859}, "etchant_with_its_waters": {"molecules": "HF + H₃O⁺ + 3 H₂O", "highest_filled_eV": -12.274, "imaginary_modes_counted_as_real_per_cm": ["30i"]}}, "mechanism": "associative: the centre takes a new group, and the bond breaks afterwards", "lowest_path_found": [{"point": "the reactants' complex", "molecules": "Si₄H₁₅N₄⁺ + HF + 4 H₂O", "free_energy_at_25_C_kJ_per_mol": {"ωB97M-V": -32.6, "PBE0-D3(BJ)": -34.3, "r²SCAN-D4": -28.4, "LC-ωPBE-D3(BJ)": -33.1, "ωB97M-V in C-PCM": -38.6}, "energy_without_thermal_terms_by_ωB97M-V_kJ_per_mol": -97.3, "centre": "Si3", "centre's_charge": 1.77, "centre's_neighbours": [{"atoms": "Si3–N8", "group": "NH₃, which leaves", "length_ang": 1.831, "bond_order": 0.56, "charge": -0.8, "hydrogen_bonds_accepted": 0}, {"atoms": "Si3–N2", "group": "NH(Si)", "length_ang": 1.694, "bond_order": 0.83, "charge": -1.19, "hydrogen_bonds_accepted": 0, "angle_from_the_leaving_atom": 108}, {"atoms": "Si3–N4", "group": "NH(Si)", "length_ang": 1.698, "bond_order": 0.81, "charge": -1.19, "hydrogen_bonds_accepted": 0, "angle_from_the_leaving_atom": 105}, {"atoms": "Si3–N6", "group": "NH(Si)", "length_ang": 1.699, "bond_order": 0.82, "charge": -1.19, "hydrogen_bonds_accepted": 0, "angle_from_the_leaving_atom": 107}]}, {"point": "saddle 1", "what": "Between the two ends of its descents, Si3–F9 forms, H28 moves from F9 to O13 and H36 moves from O13 to O12.", "unstable_mode_per_cm": "128i", "that_mode_mostly_changes": ["Si3–F9", "O13–H28", "F9–H28"], "free_energy_at_25_C_kJ_per_mol": {"ωB97M-V": -7.2, "PBE0-D3(BJ)": -1.1, "r²SCAN-D4": -5.3, "LC-ωPBE-D3(BJ)": -4.4, "ωB97M-V in C-PCM": -5.5}, "energy_without_thermal_terms_by_ωB97M-V_kJ_per_mol": -85.9, "centre": "Si3", "centre's_charge": 1.75, "centre's_neighbours": [{"atoms": "Si3–N8", "group": "NH₃, which leaves", "length_ang": 1.874, "bond_order": 0.54, "charge": -0.78, "hydrogen_bonds_accepted": 0}, {"atoms": "Si3–N2", "group": "NH(Si)", "length_ang": 1.703, "bond_order": 0.83, "charge": -1.17, "hydrogen_bonds_accepted": 0, "angle_from_the_leaving_atom": 100}, {"atoms": "Si3–N4", "group": "NH(Si)", "length_ang": 1.704, "bond_order": 0.8, "charge": -1.18, "hydrogen_bonds_accepted": 0, "angle_from_the_leaving_atom": 102}, {"atoms": "Si3–N6", "group": "NH(Si)", "length_ang": 1.726, "bond_order": 0.79, "charge": -1.16, "hydrogen_bonds_accepted": 1, "angle_from_the_leaving_atom": 98}, {"atoms": "Si3–F9", "group": "F", "length_ang": 2.438, "bond_order": 0.11, "charge": -0.55, "hydrogen_bonds_accepted": 1, "angle_from_the_leaving_atom": 174}], "other_changing_bonds": [{"atoms": "F9–H28", "length_ang": 1.141, "bond_order": 0.4}, {"atoms": "O13–H28", "length_ang": 1.205, "bond_order": 0.42}]}, {"point": "intermediate 1", "what": "an adduct", "molecules": "Si₄H₁₅N₄F + H₃O⁺ + 3 H₂O", "free_energy_at_25_C_kJ_per_mol": {"ωB97M-V": -57.4, "PBE0-D3(BJ)": -50.6, "r²SCAN-D4": -57.4, "LC-ωPBE-D3(BJ)": -54.2, "ωB97M-V in C-PCM": -54.3}, "energy_without_thermal_terms_by_ωB97M-V_kJ_per_mol": -139.5, "centre": "Si3", "centre's_charge": 1.74, "centre's_neighbours": [{"atoms": "Si3–N8", "group": "NH₃, which leaves", "length_ang": 1.997, "bond_order": 0.43, "charge": -0.77, "hydrogen_bonds_accepted": 0}, {"atoms": "Si3–N2", "group": "NH(Si)", "length_ang": 1.763, "bond_order": 0.7, "charge": -1.16, "hydrogen_bonds_accepted": 1, "angle_from_the_leaving_atom": 90}, {"atoms": "Si3–N4", "group": "NH(Si)", "length_ang": 1.735, "bond_order": 0.76, "charge": -1.18, "hydrogen_bonds_accepted": 0, "angle_from_the_leaving_atom": 90}, {"atoms": "Si3–N6", "group": "NH(Si)", "length_ang": 1.735, "bond_order": 0.77, "charge": -1.18, "hydrogen_bonds_accepted": 0, "angle_from_the_leaving_atom": 90}, {"atoms": "Si3–F9", "group": "F", "length_ang": 1.763, "bond_order": 0.42, "charge": -0.59, "hydrogen_bonds_accepted": 1, "angle_from_the_leaving_atom": 180}], "imaginary_modes_counted_as_real_per_cm": ["83i"]}, {"point": "saddle 2", "what": "Between the two ends of its descents, H30 moves from O10 to N4.", "unstable_mode_per_cm": "771i", "that_mode_mostly_changes": ["N4–H30", "O10–H30"], "free_energy_at_25_C_kJ_per_mol": {"ωB97M-V": -54.4, "PBE0-D3(BJ)": -50.5, "r²SCAN-D4": -56.9, "LC-ωPBE-D3(BJ)": -52.3, "ωB97M-V in C-PCM": -52.9}, "energy_without_thermal_terms_by_ωB97M-V_kJ_per_mol": -132.1, "centre": "Si3", "centre's_charge": 1.75, "centre's_neighbours": [{"atoms": "Si3–N8", "group": "NH₃, which leaves", "length_ang": 1.986, "bond_order": 0.45, "charge": -0.77, "hydrogen_bonds_accepted": 0}, {"atoms": "Si3–N2", "group": "NH(Si)", "length_ang": 1.729, "bond_order": 0.78, "charge": -1.17, "hydrogen_bonds_accepted": 0, "angle_from_the_leaving_atom": 89}, {"atoms": "Si3–N4", "group": "NH(Si)", "length_ang": 1.81, "bond_order": 0.62, "charge": -1.07, "hydrogen_bonds_accepted": 1, "angle_from_the_leaving_atom": 88}, {"atoms": "Si3–N6", "group": "NH(Si)", "length_ang": 1.726, "bond_order": 0.79, "charge": -1.17, "hydrogen_bonds_accepted": 0, "angle_from_the_leaving_atom": 91}, {"atoms": "Si3–F9", "group": "F", "length_ang": 1.75, "bond_order": 0.43, "charge": -0.59, "hydrogen_bonds_accepted": 1, "angle_from_the_leaving_atom": 177}], "other_changing_bonds": [{"atoms": "N4–H30", "length_ang": 1.355, "bond_order": 0.37}, {"atoms": "O10–H30", "length_ang": 1.17, "bond_order": 0.47}], "other_imaginary_modes_counted_as_real_per_cm": ["66i"]}, {"point": "intermediate 2", "what": "an adduct", "molecules": "Si₄H₁₆N₄F⁺ + 4 H₂O", "free_energy_at_25_C_kJ_per_mol": {"ωB97M-V": -79.0, "PBE0-D3(BJ)": -68.7, "r²SCAN-D4": -71.9, "LC-ωPBE-D3(BJ)": -74.7, "ωB97M-V in C-PCM": -84.4}, "energy_without_thermal_terms_by_ωB97M-V_kJ_per_mol": -164.4, "centre": "Si3", "centre's_charge": 1.76, "centre's_neighbours": [{"atoms": "Si3–N8", "group": "NH₃, which leaves", "length_ang": 1.971, "bond_order": 0.46, "charge": -0.77, "hydrogen_bonds_accepted": 0}, {"atoms": "Si3–N2", "group": "NH₂(Si)", "length_ang": 1.861, "bond_order": 0.54, "charge": -0.95, "hydrogen_bonds_accepted": 0, "angle_from_the_leaving_atom": 88}, {"atoms": "Si3–N4", "group": "NH(Si)", "length_ang": 1.714, "bond_order": 0.82, "charge": -1.17, "hydrogen_bonds_accepted": 0, "angle_from_the_leaving_atom": 91}, {"atoms": "Si3–N6", "group": "NH(Si)", "length_ang": 1.719, "bond_order": 0.8, "charge": -1.17, "hydrogen_bonds_accepted": 0, "angle_from_the_leaving_atom": 91}, {"atoms": "Si3–F9", "group": "F", "length_ang": 1.733, "bond_order": 0.45, "charge": -0.59, "hydrogen_bonds_accepted": 1, "angle_from_the_leaving_atom": 177}]}, {"point": "saddle 3", "what": "Between the two ends of its descents, Si3–N8 breaks.", "unstable_mode_per_cm": "61i", "that_mode_mostly_changes": ["Si3–N8"], "free_energy_at_25_C_kJ_per_mol": {"ωB97M-V": -38.4, "PBE0-D3(BJ)": -27.4, "r²SCAN-D4": -27.9, "LC-ωPBE-D3(BJ)": -28.5, "ωB97M-V in C-PCM": -50.2}, "energy_without_thermal_terms_by_ωB97M-V_kJ_per_mol": -103.7, "centre": "Si3", "centre's_charge": 1.83, "centre's_neighbours": [{"atoms": "Si3–N8", "group": "NH₃, which leaves", "length_ang": 2.828, "bond_order": 0.1, "charge": -0.85, "hydrogen_bonds_accepted": 0}, {"atoms": "Si3–N2", "group": "NH₂(Si)", "length_ang": 1.813, "bond_order": 0.6, "charge": -0.96, "hydrogen_bonds_accepted": 0, "angle_from_the_leaving_atom": 76}, {"atoms": "Si3–N4", "group": "NH(Si)", "length_ang": 1.683, "bond_order": 0.86, "charge": -1.19, "hydrogen_bonds_accepted": 0, "angle_from_the_leaving_atom": 81}, {"atoms": "Si3–N6", "group": "NH(Si)", "length_ang": 1.69, "bond_order": 0.84, "charge": -1.18, "hydrogen_bonds_accepted": 0, "angle_from_the_leaving_atom": 78}, {"atoms": "Si3–F9", "group": "F", "length_ang": 1.639, "bond_order": 0.58, "charge": -0.59, "hydrogen_bonds_accepted": 0, "angle_from_the_leaving_atom": 170}]}, {"point": "the products' complex", "molecules": "Si₄H₁₂N₃F + NH₄⁺ + 4 H₂O", "free_energy_at_25_C_kJ_per_mol": {"ωB97M-V": -108.0, "PBE0-D3(BJ)": -102.8, "r²SCAN-D4": -104.0, "LC-ωPBE-D3(BJ)": -102.6, "ωB97M-V in C-PCM": -116.1}, "energy_without_thermal_terms_by_ωB97M-V_kJ_per_mol": -177.9, "centre": "Si3", "centre's_charge": 1.84, "centre's_neighbours": [{"atoms": "Si3–N8", "group": "NH₄, which leaves", "length_ang": 4.17, "bond_order": 0, "charge": -0.62, "hydrogen_bonds_accepted": 0}, {"atoms": "Si3–N2", "group": "NH(Si)", "length_ang": 1.725, "bond_order": 0.76, "charge": -1.18, "hydrogen_bonds_accepted": 1}, {"atoms": "Si3–N4", "group": "NH(Si)", "length_ang": 1.708, "bond_order": 0.79, "charge": -1.2, "hydrogen_bonds_accepted": 0}, {"atoms": "Si3–N6", "group": "NH(Si)", "length_ang": 1.693, "bond_order": 0.82, "charge": -1.2, "hydrogen_bonds_accepted": 0}, {"atoms": "Si3–F9", "group": "F", "length_ang": 1.628, "bond_order": 0.61, "charge": -0.58, "hydrogen_bonds_accepted": 0}]}], "barrier": {"at_25_C_kJ_per_mol": {"ωB97M-V": 40.6, "PBE0-D3(BJ)": 41.3, "r²SCAN-D4": 44.1, "LC-ωPBE-D3(BJ)": 46.2, "ωB97M-V in C-PCM": 34.2}, "range_over_the_methods_kJ_per_mol": 12.0, "that_range_as_percent_of_ωB97M-V's_barrier": 30, "by_ωB97M-V_it_runs": "from intermediate 2 to saddle 3", "its_parts_by_ωB97M-V_kJ_per_mol": {"energy_in_a_vacuum": 32.6, "the_continuum": 28.1, "zero_point_energy": -13.4, "thermal_enthalpy": 3.7, "minus_T_times_entropy": -10.4}, "the_same_rise_by_the_structures'_B3LYP-D4_kJ_per_mol": 32.0}, "rates": [{"celsius": 25, "barrier_by_ωB97M-V_kJ_per_mol": 40.6, "log10_of_the_rate_per_second_with_1_mol_per_L_of_etchant_with_its_parts_together": {"ωB97M-V": 5.7, "PBE0-D3(BJ)": 5.6, "r²SCAN-D4": 5.1, "LC-ωPBE-D3(BJ)": 4.7, "ωB97M-V in C-PCM": 6.8}}, {"celsius": 80, "barrier_by_ωB97M-V_kJ_per_mol": 39.3, "log10_of_the_rate_per_second_with_1_mol_per_L_of_etchant_with_its_parts_together": {"ωB97M-V": 7.0, "PBE0-D3(BJ)": 6.9, "r²SCAN-D4": 6.5, "LC-ωPBE-D3(BJ)": 6.2, "ωB97M-V in C-PCM": 7.7}}], "ways_into_side_wells": [{"from": "the reactants' complex", "to": "an adduct", "point": "saddle 4", "what": "Between the two ends of its descents, Si3–O11 forms.", "unstable_mode_per_cm": "30i", "that_mode_mostly_changes": ["Si3–O11"], "free_energy_at_25_C_kJ_per_mol": {"ωB97M-V": 9.1, "PBE0-D3(BJ)": 16.1, "r²SCAN-D4": 16.4, "LC-ωPBE-D3(BJ)": 12.3, "ωB97M-V in C-PCM": 8.9}, "energy_without_thermal_terms_by_ωB97M-V_kJ_per_mol": -70.2, "centre": "Si3", "centre's_charge": 1.74, "centre's_neighbours": [{"atoms": "Si3–N8", "group": "NH₃, which leaves", "length_ang": 1.892, "bond_order": 0.52, "charge": -0.77, "hydrogen_bonds_accepted": 0}, {"atoms": "Si3–N2", "group": "NH(Si)", "length_ang": 1.703, "bond_order": 0.83, "charge": -1.17, "hydrogen_bonds_accepted": 0, "angle_from_the_leaving_atom": 98}, {"atoms": "Si3–N4", "group": "NH(Si)", "length_ang": 1.72, "bond_order": 0.8, "charge": -1.16, "hydrogen_bonds_accepted": 1, "angle_from_the_leaving_atom": 100}, {"atoms": "Si3–N6", "group": "NH(Si)", "length_ang": 1.703, "bond_order": 0.8, "charge": -1.19, "hydrogen_bonds_accepted": 0, "angle_from_the_leaving_atom": 101}, {"atoms": "Si3–O11", "group": "OH₂", "length_ang": 2.573, "bond_order": 0.12, "charge": -0.76, "hydrogen_bonds_accepted": 0, "angle_from_the_leaving_atom": 176}]}, {"from": "an adduct", "to": "an adduct", "point": "saddle 5", "what": "Between the two ends of its descents, H22 moves from F9 to N6, H30 moves from O12 to F9 and H34 moves from O11 to O12.", "unstable_mode_per_cm": "545i", "that_mode_mostly_changes": ["N6–H22", "F9–H22"], "free_energy_at_25_C_kJ_per_mol": {"ωB97M-V": 2.9, "PBE0-D3(BJ)": 3.2, "r²SCAN-D4": -1.0, "LC-ωPBE-D3(BJ)": -1.5, "ωB97M-V in C-PCM": 6.5}, "energy_without_thermal_terms_by_ωB97M-V_kJ_per_mol": -73.7, "centre": "Si3", "centre's_charge": 1.72, "centre's_neighbours": [{"atoms": "Si3–N8", "group": "NH₃, which leaves", "length_ang": 2.007, "bond_order": 0.44, "charge": -0.77, "hydrogen_bonds_accepted": 0}, {"atoms": "Si3–N2", "group": "NH(Si)", "length_ang": 1.726, "bond_order": 0.8, "charge": -1.17, "hydrogen_bonds_accepted": 0, "angle_from_the_leaving_atom": 89}, {"atoms": "Si3–N4", "group": "NH(Si)", "length_ang": 1.722, "bond_order": 0.81, "charge": -1.17, "hydrogen_bonds_accepted": 0, "angle_from_the_leaving_atom": 89}, {"atoms": "Si3–N6", "group": "NH₂(Si)", "length_ang": 1.818, "bond_order": 0.61, "charge": -1.05, "hydrogen_bonds_accepted": 0, "angle_from_the_leaving_atom": 89}, {"atoms": "Si3–O11", "group": "OH₂", "length_ang": 1.845, "bond_order": 0.45, "charge": -0.72, "hydrogen_bonds_accepted": 0, "angle_from_the_leaving_atom": 178}], "other_changing_bonds": [{"atoms": "N6–H22", "length_ang": 1.279, "bond_order": 0.44}, {"atoms": "F9–H22", "length_ang": 1.167, "bond_order": 0.39}, {"atoms": "F9–H30", "length_ang": 1.702, "bond_order": 0.09}, {"atoms": "O11–H34", "length_ang": 1.052, "bond_order": 0.6}, {"atoms": "O12–H34", "length_ang": 1.454, "bond_order": 0.23}]}], "net_reaction": {"about": "That bond's reaction with the neutral reagent, between separate molecules in the continuum with no explicit water, each at 1 mol/L but for water, which is pure. Against eight measured equilibria, ωB97M-V's net reactions are 28 kJ/mol (109%) too favourable for the four in which HF replaces a borate's OH, and 6 (47%) off on average for the rest. Against the NBS tables (Wagman et al., J. Phys. Chem. Ref. Data 11, Suppl. 2, 1982), ωB97M-V in SMD hydrates a lone HF 14 kJ/mol (43%) too weakly, and a water 4 kJ/mol (16%) too strongly, which by itself makes the side with HF too high.", "smiles": "F + N[Si](N[SiH3])(N[SiH3])N[SiH3] >> F[Si](N[SiH3])(N[SiH3])N[SiH3] + N", "free_energy_at_25_C_kJ_per_mol": {"ωB97M-V": -90.6, "PBE0-D3(BJ)": -86.0, "r²SCAN-D4": -94.6, "LC-ωPBE-D3(BJ)": -86.3, "CCSD(T)": -90.5, "ωB97M-V in C-PCM": -92.6}, "energy_without_thermal_terms_by_ωB97M-V_kJ_per_mol": -89.8}, "other_saddles_or_held_points": {"about": "These are the structures' own B3LYP-D4 energies, with no thermal terms, above the reactants' complex. None is on the paths above.", "list": [{"between": ["the products' complex", "an adduct"], "is_a_saddle": true, "energy_kJ_per_mol": 0.8, "changing_bonds_ang": ["Si–N 2.89"]}, {"between": ["an adduct", "an adduct"], "is_a_saddle": true, "energy_kJ_per_mol": 10.9, "changing_bonds_ang": ["N–H 1.27", "F–H 1.46", "O–H 1.03", "O–H 1.25"]}, {"between": ["intermediate 2", "an adduct"], "is_a_saddle": true, "energy_kJ_per_mol": 13.0, "changing_bonds_ang": ["Si–O 2.96"]}, {"between": ["an adduct", "an adduct"], "is_a_saddle": true, "energy_kJ_per_mol": 17.6, "changing_bonds_ang": ["O–H 1.32", "O–H 1.12"]}, {"between": ["the products' complex", "intermediate 1"], "is_a_saddle": true, "energy_kJ_per_mol": 18.1, "changing_bonds_ang": ["Si–N 2.77"]}, {"between": ["an adduct", "an adduct"], "is_a_saddle": true, "energy_kJ_per_mol": 20.2, "changing_bonds_ang": ["N–H 1.59", "O–H 1.51", "O–H 1.21", "O–H 1.05", "O–H 1.04", "O–H 1.21"]}, {"between": ["an adduct", "a side reaction's product"], "is_a_saddle": true, "energy_kJ_per_mol": 38.4, "changing_bonds_ang": ["Si–F 1.91", "Si–F 2.62"]}, {"between": ["the reactants' complex", "intermediate 2"], "is_a_saddle": true, "energy_kJ_per_mol": 43.7, "changing_bonds_ang": ["Si–F 2.33", "F–H 1.20", "O–H 1.15"]}]}, "starts_in_the_search": 9677, "doubts": ["Some of these results are doubtful; see the notes after them."], "series": ["Si–NH₂, with NH₂ or NHSiH₃ on the centre, in which what changes is the number of NHSiH₃ groups on the centre", "Si(NHSiH₃)₃–NH₂ with each etchant"], "structures_ang": {"the separate cluster": ["N -1.683 1.967 0.838", "Si -0.598 0.756 0.290", "N 0.693 1.296 -0.725", "Si 1.184 0.576 -2.216", "N 0.126 0.011 1.661", "Si 1.791 -0.418 1.836", "N -1.451 -0.433 -0.621", "Si -1.485 -2.130 -0.303", "H -1.323 2.717 1.427", "H -2.371 2.342 0.186", "H 1.184 2.150 -0.459", "H 2.419 1.266 -2.667", "H 1.474 -0.873 -2.068", "H 0.166 0.707 -3.294", "H -0.473 -0.176 2.466", "H 2.691 0.764 1.925", "H 2.274 -1.250 0.705", "H 1.926 -1.196 3.094", "H -2.026 -0.116 -1.403", "H -2.265 -2.776 -1.390", "H -2.129 -2.464 0.996", "H -0.123 -2.722 -0.276"], "the reactants' complex": ["Si 0.468 2.060 -3.036", "N 0.579 0.811 -1.837", "Si 0.288 0.951 -0.174", "N -1.060 0.052 0.334", "Si -2.325 -0.587 -0.668", "N 0.182 2.574 0.317", "Si -1.155 3.303 1.155", "N 1.707 0.207 0.714", "F -1.105 -1.507 3.026", "O 1.533 -2.534 -0.048", "O 0.904 0.334 3.431", "O -0.589 -3.216 1.431", "O 0.849 -2.082 -2.642", "H 1.452 3.145 -2.790", "H -0.880 2.682 -3.071", "H 0.750 1.434 -4.349", "H 0.757 -0.135 -2.200", "H -1.118 -0.211 1.321", "H -1.889 -1.760 -1.469", "H -3.433 -1.006 0.222", "H -2.804 0.450 -1.614", "H 0.987 3.183 0.158", "H -0.841 4.743 1.311", "H -1.362 2.703 2.498", "H -2.419 3.152 0.392", "H 1.813 -0.802 0.470", "H 2.600 0.674 0.517", "H 0.164 -0.306 3.375", "H 2.282 -3.147 0.013", "H 0.214 -2.989 0.881", "H 1.317 -2.462 -1.013", "H 1.544 0.259 1.747", "H 0.478 1.191 3.589", "H -0.861 -2.261 2.353", "H -0.396 -4.067 1.856", "H -0.047 -2.392 -2.852", "H 1.413 -2.442 -3.345"], "saddle 1": ["Si -2.870 -0.037 -2.221", "N -1.210 0.475 -2.196", "Si -0.013 0.445 -0.985", "N 0.398 -1.110 -0.424", "Si 0.077 -2.664 -1.112", "N 0.143 1.699 0.190", "Si -1.082 2.450 1.195", "N 1.487 0.883 -2.018", "F -2.018 0.125 0.365", "O 3.672 0.491 -0.227", "O 2.060 0.585 2.083", "O 0.579 -1.488 3.110", "O -1.818 -1.463 2.080", "H -3.240 -0.070 -3.662", "H -3.049 -1.402 -1.675", "H -3.812 0.890 -1.550", "H -0.900 0.853 -3.093", "H 0.779 -1.141 0.522", "H -0.121 -2.508 -2.572", "H 1.229 -3.565 -0.855", "H -1.132 -3.313 -0.538", "H 0.858 2.385 -0.065", "H -1.366 1.680 2.425", "H -2.337 2.785 0.487", "H -0.454 3.733 1.616", "H 2.353 0.815 -1.433", "H 1.613 0.226 -2.797", "H -1.906 -0.664 1.181", "H 1.465 1.824 -2.429", "H 4.357 1.176 -0.198", "H 3.234 0.528 0.653", "H 1.367 1.021 1.532", "H 2.317 1.247 2.744", "H 1.152 -0.750 2.784", "H 1.062 -2.302 2.896", "H -0.873 -1.484 2.451", "H -2.002 -2.353 1.735"], "intermediate 1": ["Si -1.506 -0.788 1.607", "N -0.648 0.695 1.277", "Si -0.602 1.471 -0.305", "N 0.938 1.873 -0.994", "Si 1.865 0.983 -2.148", "N -2.085 1.808 -1.139", "Si -2.847 0.833 -2.344", "N -0.671 3.264 0.571", "F -0.551 -0.115 -1.073", "O 2.056 -0.074 1.686", "O 0.645 -2.542 -1.300", "O 1.313 -4.015 2.519", "O 2.250 -2.418 0.704", "H -1.770 -0.818 3.069", "H -2.803 -0.877 0.892", "H -0.706 -1.982 1.253", "H -0.707 1.332 2.073", "H 1.336 2.784 -0.770", "H 2.422 -0.283 -1.607", "H 3.009 1.847 -2.544", "H 1.100 0.640 -3.374", "H -2.545 2.700 -0.972", "H -3.320 -0.482 -1.841", "H -1.981 0.568 -3.523", "H -4.037 1.590 -2.819", "H -1.528 3.401 1.117", "H -0.636 4.028 -0.112", "H 0.148 -1.697 -1.257", "H 0.111 3.419 1.218", "H 1.126 0.244 1.522", "H 2.629 0.565 1.235", "H 1.611 -2.487 -0.098", "H -0.019 -3.236 -1.168", "H 0.453 -3.680 2.825", "H 1.864 -4.056 3.317", "H 1.898 -3.043 1.427", "H 2.187 -1.454 1.077"], "saddle 2": ["Si 2.145 0.292 -1.821", "N 0.473 0.499 -1.429", "Si -0.589 -0.603 -0.624", "N -1.261 -0.140 0.991", "Si -1.003 -1.168 2.420", "N -1.075 -2.124 -1.279", "Si -0.243 -3.639 -1.175", "N -2.136 0.313 -1.467", "F 0.766 -1.363 0.181", "O -0.495 2.214 1.481", "O -1.503 3.215 -0.785", "O 2.096 2.195 1.764", "O 2.790 -0.459 1.898", "H 2.454 1.249 -2.915", "H 2.442 -1.083 -2.299", "H 3.071 0.576 -0.697", "H 0.045 1.272 -1.935", "H -2.264 0.064 0.933", "H -1.126 -2.604 2.092", "H -2.064 -0.792 3.385", "H 0.319 -0.879 3.007", "H -1.913 -2.149 -1.858", "H -1.030 -4.612 -1.979", "H -0.142 -4.162 0.210", "H 1.132 -3.588 -1.734", "H -3.049 -0.052 -1.173", "H -2.108 0.225 -2.488", "H 2.122 -0.849 1.300", "H -0.772 2.712 0.663", "H -0.811 1.107 1.273", "H -2.134 1.325 -1.262", "H -0.875 3.558 -1.442", "H -2.160 3.921 -0.673", "H 0.515 2.245 1.566", "H 2.361 2.614 2.597", "H 3.633 -0.579 1.435", "H 2.390 1.250 1.839"], "intermediate 2": ["Si -2.426 0.248 -1.429", "N -1.187 0.301 -0.103", "Si 0.549 0.762 -0.589", "N 1.704 0.714 0.677", "Si 2.703 -0.627 1.145", "N 0.738 1.172 -2.248", "Si 1.276 0.127 -3.528", "N 0.100 2.629 -0.147", "F 0.844 -0.903 -0.965", "O -1.389 1.909 2.277", "O -1.306 -2.133 1.380", "O -0.506 -0.411 3.403", "O 0.239 -3.535 -0.374", "H -1.968 -0.746 -2.414", "H -3.695 -0.157 -0.790", "H -2.512 1.608 -1.991", "H -1.508 0.928 0.666", "H 1.852 1.555 1.232", "H 1.920 -1.797 1.610", "H 3.547 -0.151 2.270", "H 3.595 -1.084 0.050", "H 0.638 2.148 -2.523", "H 2.605 -0.477 -3.258", "H 0.322 -0.973 -3.813", "H 1.386 0.976 -4.742", "H 0.923 3.238 -0.213", "H -0.608 3.045 -0.762", "H -1.176 -0.639 0.362", "H -2.239 2.189 2.647", "H -0.891 -0.707 4.242", "H -1.115 1.111 2.796", "H -0.266 2.713 0.814", "H -0.772 -2.769 0.840", "H -2.198 -2.507 1.429", "H -0.767 -1.095 2.743", "H 1.012 -3.983 0.001", "H 0.578 -2.677 -0.696"], "saddle 3": ["Si -2.450 -0.168 -1.518", "N -1.152 -0.231 -0.236", "Si 0.573 -0.162 -0.791", "N 1.590 0.419 0.418", "Si 3.142 1.168 0.229", "N 0.824 0.294 -2.398", "Si 1.298 -0.705 -3.746", "N -0.242 2.545 -0.786", "F 0.792 -1.781 -0.922", "O 0.447 0.397 3.162", "O -1.615 -2.707 1.071", "O 0.142 -2.296 3.188", "O -1.642 1.546 1.873", "H -2.143 -1.257 -2.463", "H -3.714 -0.407 -0.794", "H -2.416 1.159 -2.150", "H -1.354 0.501 0.498", "H 1.218 0.434 1.380", "H 3.885 0.502 -0.868", "H 3.882 1.026 1.506", "H 3.047 2.616 -0.099", "H 0.708 1.285 -2.600", "H 0.281 -1.745 -4.037", "H 1.434 0.194 -4.916", "H 2.591 -1.386 -3.492", "H 0.615 3.102 -0.800", "H -0.881 2.976 -1.459", "H -1.290 -1.142 0.270", "H 0.334 -0.583 3.271", "H -0.226 -2.694 3.991", "H 0.844 0.718 3.985", "H -0.660 2.679 0.137", "H -1.393 -3.476 0.521", "H -2.542 -2.839 1.327", "H -0.509 -2.497 2.477", "H -0.939 1.173 2.461", "H -2.481 1.342 2.312"], "the products' complex": ["Si 1.226 -2.838 -1.094", "N 0.518 -1.334 -1.641", "Si -0.833 -0.492 -0.977", "N -2.391 -1.037 -1.415", "Si -3.057 -2.629 -1.235", "N -0.672 -0.458 0.708", "Si -1.926 -0.412 1.905", "N 1.264 3.111 -1.104", "F -0.747 0.991 -1.643", "O 2.598 0.607 -0.942", "O -0.556 3.280 1.006", "O 0.854 2.109 3.020", "O 2.139 0.080 1.713", "H 2.631 -2.896 -1.567", "H 1.185 -2.865 0.383", "H 0.508 -4.025 -1.625", "H 0.588 -1.222 -2.658", "H -2.957 -0.374 -1.949", "H -3.246 -3.303 -2.546", "H -4.372 -2.594 -0.548", "H -2.090 -3.408 -0.426", "H 0.280 -0.367 1.085", "H -2.813 -1.597 1.810", "H -2.783 0.796 1.776", "H -1.271 -0.397 3.234", "H 1.787 2.208 -1.067", "H 0.562 3.156 -0.321", "H -0.111 2.825 1.767", "H 0.777 3.182 -2.003", "H 3.441 0.467 -1.399", "H 1.979 -0.073 -1.297", "H 2.814 -0.477 2.127", "H -1.364 2.771 0.840", "H 1.347 1.363 2.599", "H 1.922 3.892 -1.021", "H 0.309 1.695 3.707", "H 2.459 0.267 0.799"], "saddle 4": ["Si -2.633 -0.730 1.868", "N -1.179 0.205 2.067", "Si 0.216 0.449 1.121", "N 0.225 1.464 -0.269", "Si 0.648 3.138 -0.531", "N 1.270 -0.885 1.036", "Si 1.269 -2.320 2.008", "N 1.149 1.558 2.337", "F 0.053 0.710 -4.123", "O -2.230 0.468 -2.574", "O -1.209 -0.993 -0.464", "O 1.612 -0.037 -2.444", "O 0.714 -2.546 -1.857", "H -2.396 -2.187 1.761", "H -3.379 -0.496 3.136", "H -3.508 -0.274 0.763", "H -1.206 0.757 2.926", "H -0.492 1.164 -0.935", "H 0.861 3.333 -1.983", "H -0.409 4.075 -0.070", "H 1.894 3.427 0.217", "H 1.905 -0.901 0.236", "H 0.284 -3.336 1.555", "H 0.943 -1.961 3.409", "H 2.621 -2.927 1.943", "H 0.659 2.418 2.619", "H 1.332 1.042 3.208", "H 0.737 0.391 -3.422", "H -2.556 1.349 -2.335", "H 2.074 1.843 1.989", "H -1.473 0.629 -3.175", "H -0.564 -1.601 -0.879", "H -1.650 -0.530 -1.214", "H 1.351 0.470 -1.645", "H 1.362 -0.974 -2.238", "H 0.381 -3.035 -2.627", "H 1.324 -3.156 -1.413"], "saddle 5": ["Si 2.556 0.988 1.681", "N 1.666 1.664 0.351", "Si 0.373 1.066 -0.624", "N -1.273 1.572 -0.602", "Si -2.737 0.775 -0.115", "N 0.805 -0.179 -1.876", "Si 2.375 -1.041 -1.785", "N 0.773 2.509 -1.961", "F -0.796 -1.974 -2.304", "O -2.941 -2.785 1.658", "O 0.070 -0.277 0.605", "O -0.601 -2.661 0.236", "O -0.802 0.190 3.020", "H 3.032 -0.388 1.401", "H 1.786 0.946 2.948", "H 3.733 1.870 1.882", "H 2.072 2.550 0.054", "H -1.473 2.450 -1.080", "H -2.837 -0.596 -0.667", "H -2.890 0.673 1.357", "H -3.855 1.595 -0.643", "H -0.068 -1.097 -2.056", "H 2.496 -1.815 -3.039", "H 3.487 -0.073 -1.670", "H 2.332 -1.934 -0.614", "H 1.742 2.482 -2.297", "H 0.176 2.464 -2.794", "H -0.224 -0.201 3.694", "H 0.634 3.447 -1.567", "H -0.818 -2.612 -0.726", "H -2.991 -2.000 2.227", "H -1.667 -0.229 3.151", "H -1.461 -2.754 0.716", "H -0.186 -1.283 0.436", "H -0.253 -0.057 1.537", "H -2.993 -3.535 2.272", "H 0.759 0.252 -2.807"]}, "notes_on_the_results": {"doubts": ["For saddle 4: the surface is so flat that the vibrations don't confirm it as a saddle."]}, "run_times": ["search by a learned potential (OrbMol-v2) plus a model of solvation (37 atoms): 1,284 s on 32 vCPUs (AMD EPYC).", "convergence of saddles, with the descents to their ends, by B3LYP-D4 in C-PCM water, in PySCF, 12 runs (37 atoms): 551 to 2,285 s each on 16 vCPUs (AMD EPYC, Intel Xeon).", "relaxation of the lowest candidates by B3LYP-D4 in C-PCM water, in PySCF, 5 runs (37 atoms): 211 to 1,001 s each on 16 vCPUs (AMD EPYC).", "vibrations by B3LYP-D4 in C-PCM water, in PySCF, 9 runs (37 atoms): 1,272 to 1,952 s each on 32 vCPUs (AMD EPYC, Intel Xeon).", "def2-TZVPD single points in PySCF, in four functionals in SMD water, and in ωB97M-V also in C-PCM and a vacuum, 13 runs (37 atoms): 767 to 1,232 s each on 8 vCPUs (AMD EPYC, Intel Xeon).", "search by a learned potential (OrbMol-v2) plus a model of solvation, 4 runs (15 to 22 atoms): 217 to 445 s each on 16 vCPUs (AMD EPYC, Intel Xeon).", "relaxation of the lowest candidates by B3LYP-D4 in C-PCM water, in PySCF, 2 runs (20 to 22 atoms): 279 to 413 s each on 8 vCPUs (AMD EPYC).", "vibrations by B3LYP-D4 in C-PCM water, in PySCF, 2 runs (20 to 22 atoms): 279 to 444 s each on 16 vCPUs (AMD EPYC).", "relaxation of the lowest candidates by B3LYP-D4 in C-PCM water, in PySCF, 7 runs (2 to 15 atoms): 12 to 165 s each on 4 vCPUs (AMD EPYC, Intel Xeon).", "vibrations by B3LYP-D4 in C-PCM water, in PySCF, 3 runs (2 to 15 atoms): 7 to 311 s each on 4 vCPUs (AMD EPYC).", "search by a learned potential (OrbMol-v2) plus a model of solvation, 2 runs (2 to 4 atoms): 11 to 14 s each on 4 vCPUs (AMD EPYC).", "def2-TZVPD single points in PySCF, in four functionals in SMD water, and in ωB97M-V also in C-PCM and a vacuum, 5 runs (2 to 22 atoms): 11 to 417 s each on 4 vCPUs (AMD EPYC)."]}